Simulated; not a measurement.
{"series": "Knocking atoms off Si₀.₅Ge₀.₅(100)-(2×1), with one H on each dimer atom, then modified (H replaced by F: 6 in the cell, or 4.9 per nm²), along the normal", "what_changes": "the kicked atoms", "about": "These values are gathered from the members' own records, and the series may have further members that aren't given here. A pair of members is compared in the methods that have both. The methods disagree on it if two put it in opposite orders, each by more than any stated margin, and it's otherwise too close to tell if one is within that margin. Signs are counted likewise. A percentage is null where the mean size is within the margin. Agreement between methods doesn't show that they're right.", "quantities": [{"quantity": "the least kick that takes it off, in eV", "methods_and_checks": ["Molecular dynamics in r²SCAN in VASP, on few k-points, with each threshold found to within 3%. Where surfaces are compared, each has one site, chosen for its few bonds to the host, and beside a foreign atom if any is. It needn't be the easiest site. A group's atoms all get the same velocity, and the threshold for a recoil of just one of them could be quite different. A sample was searched again in other functionals. Three thresholds in r²SCAN were checked against electron-beam damage. A threshold's largest part is the energy to free an atom, which was checked by 24 elements' cohesive energies, without zero-point or spin–orbit terms. In r²SCAN those are a mean of 0.36 eV (6%) off, and the differences between elements 0.51 eV (25%), of which 94% have the right sign. The three thresholds meet the marks that were set beforehand, and those differences miss theirs, of 20%. Neither check has a surface of this sort, so it's unchecked."], "members": [{"member": "F from atom 78, with 1 bond to Si", "note": "F₃Si leaves. Its own record lists doubts.", "r²SCAN": 5.1}, {"member": "Ge from atom 62, with 3 bonds to Ge and Si", "note": "After a weaker kick it comes back while moving fast sideways, and might then bounce off.", "r²SCAN": 7.36}, {"member": "GeSiF₃ from atom 74, with 3 bonds to Ge and Si", "note": "A weaker kick tears the group apart, so this doesn't show how strongly its leading atom is held. Its own record lists doubts.", "r²SCAN": 12.8}, {"member": "Si from atom 70, with 4 bonds to F and Ge", "note": "The search was stopped unfinished, for want of computing time. A kick of 7.002 eV took the Si off, as SiF₃. One of 6.163 eV didn't. Its own record lists doubts."}, {"member": "SiF₂ from atom 66, with 2 bonds to Si", "r²SCAN": 5.36}, {"member": "SiF₃ from atom 70, with 1 bond to Ge", "r²SCAN": 3.94}]}, {"quantity": "the frozen removal energy, in eV", "methods_and_checks": ["In VASP, on few k-points. The energy to take the kicked atoms far away with every atom frozen, theirs and the slab's, as single points on the r²SCAN structure. The slab and the free atoms are each neutral, and each the lowest that a few starting spins led to. The other methods start from r²SCAN's electronic states, and only rVV10 has long-range dispersion. Nothing relaxes, so it's more than a desorption energy. It can't be measured."], "members": [{"member": "F from atom 78, with 1 bond to Si", "note": "Its own record lists doubts.", "r²SCAN": 6.71, "r²SCAN+rVV10": 6.74, "PBEsol": 7.0, "RPBE": 6.38, "HSE06": 6.58}, {"member": "Ge from atom 62, with 3 bonds to Ge and Si", "r²SCAN": 5.7, "r²SCAN+rVV10": 5.85, "PBEsol": 5.81, "RPBE": 4.99, "HSE06": 5.71}, {"member": "GeSiF₃ from atom 74, with 3 bonds to Ge and Si", "note": "Its own record lists doubts.", "r²SCAN": 6.27, "r²SCAN+rVV10": 6.57, "PBEsol": 6.11, "RPBE": 5.19, "HSE06": 6.28}, {"member": "Si from atom 70, with 4 bonds to F and Ge", "note": "Its own record lists doubts.", "r²SCAN": 17.71, "r²SCAN+rVV10": 17.84, "PBEsol": 17.64, "RPBE": 15.92, "HSE06": 17.84}, {"member": "SiF₂ from atom 66, with 2 bonds to Si", "r²SCAN": 3.72, "r²SCAN+rVV10": 3.95, "PBEsol": 3.5, "RPBE": 2.87, "HSE06": 3.61}, {"member": "SiF₃ from atom 70, with 1 bond to Ge", "r²SCAN": 2.89, "r²SCAN+rVV10": 3.06, "PBEsol": 2.92, "RPBE": 2.48, "HSE06": 2.88}], "agreement": {"margin": 0.1, "all methods": {"on_each_member's_sign": {"agree": 6, "disagree": 0}, "on_each_pair's_order": {"agree": 15, "disagree": 0}}, "r²SCAN+rVV10 against r²SCAN": {"on_each_member's_sign": {"agree": 6, "disagree": 0}, "on_each_pair's_order": {"agree": 15, "disagree": 0}, "mean_difference": 0.168, "mean_absolute_difference_as_percent_of_the_mean_size": 2.3, "mean_absolute_difference_in_changes_between_members_as_percent_of_their_mean_size": 2.0}, "PBEsol against r²SCAN": {"on_each_member's_sign": {"agree": 6, "disagree": 0}, "on_each_pair's_order": {"agree": 15, "disagree": 0}, "mean_difference": -0.00333, "mean_absolute_difference_as_percent_of_the_mean_size": 2.0, "mean_absolute_difference_in_changes_between_members_as_percent_of_their_mean_size": 4.1}, "RPBE against r²SCAN": {"on_each_member's_sign": {"agree": 6, "disagree": 0}, "on_each_pair's_order": {"agree": 15, "disagree": 0}, "mean_difference": -0.862, "mean_absolute_difference_as_percent_of_the_mean_size": 12.0, "mean_absolute_difference_in_changes_between_members_as_percent_of_their_mean_size": 11.3}, "HSE06 against r²SCAN": {"on_each_member's_sign": {"agree": 6, "disagree": 0}, "on_each_pair's_order": {"agree": 15, "disagree": 0}, "mean_difference": -0.0167, "mean_absolute_difference_as_percent_of_the_mean_size": 0.9, "mean_absolute_difference_in_changes_between_members_as_percent_of_their_mean_size": 2.0}}}]}